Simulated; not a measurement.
{"material": "amorphous Sb₃₈S₆₂", "family": "infrared chalcogenide glasses", "design": {"base": "S", "second": "Sb", "second_percent": 38, "third": null, "third_percent": 0, "fourth": null, "fourth_percent": 0}, "nominal_atomic_percent": {"S": 62.0, "Sb": 38.0}, "method": "One cell of this glass. A learned potential (a NEP) made a melt of about 100 atoms at 1400 K. The DFT code then cooled it on r²SCAN+rVV10's own forces, from 1200 to 300 K at 14 K/ps under 0.3 GPa, at Γ, with large-core PAW datasets, a cutoff of 300 eV, a smearing of 0.15 eV, steps of 7 fs and a loose convergence of the electrons. It then relaxed the atoms and the volume at 0 K, with its usual datasets. One cell's values scatter about the glass's. The load was chosen to bring six trial glasses near their measured densities when a learned potential cooled them. So fast a quench leaves more disorder than a real glass has, and the composition may really crystallise or unmix. The DFT code calculated the cells in r²SCAN+rVV10 at Γ, without spin. A cell counts as relaxed if no force is over 0.15 eV/Å. A learned potential proposes how the ions follow a strain or a field, and directions in which it slides are pinned. That can leave one cell's modulus a fifth too high. The moduli are Voigt's averages, an upper bound. Neighbours are counted within 0.4 Å of the sum of their covalent radii but not across four-membered rings, and their means are over the atoms. The mean bond length averages each kind of bond's median. The formation energy is from the elements' crystals, in the same build and at the same cutoff but on their own k-meshes, with no correction. The electrons' responses are plain r²SCAN's. ε∞ and the Born charges are by perturbation theory, on a shifted 2×2×2 mesh. The spectrum is the DFT code's, of independent electrons on a 2×2×2 mesh, with the empty bands raised by HSE06's shift. Tauc's line is fitted where α is 100,000 to 400,000 per cm. The index is at 1550 nm, from that spectrum alone. The index leaves out the defects' absorption, below the Tauc gap or under 0.25 eV in r²SCAN. From that cut up to the foot of the range of Tauc's fit, or to 0.2 eV above the cut if that is higher, ε₂ is capped by a curve of Tauc's form, (1 − cut/E)², which is scaled to meet the spectrum there, so that ε₂ falls to zero with no step. That shape is a choice. The cut, and the share of ε₂ that the cap keeps, are the whole glass's. A nearly gapless cell's index can be a fifth from the others'. In plain r²SCAN this cell's gap is 1.72 eV at Γ, but 1.58 eV on the spectrum's mesh, so a gap at Γ overstates its band gap.", "check_against_measurements": "None of these values has been checked against measurements.", "atoms_in_the_cell": {"S": 62, "Sb": 38}, "density_g_per_cm3": 3.864, "youngs_modulus_gpa": null, "mean_coordination": 2.42, "mean_bond_length_angstrom": 2.467, "formation_energy_ev_per_atom": -0.204, "static_dielectric_constant": 18.622, "refractive_index": 2.644, "tauc_gap_ev": 2.111, "bulk_modulus_gpa": null, "shear_modulus_gpa": null, "electronic_dielectric_constant": 7.194, "hse06_gap_between_levels_at_gamma_ev": 2.2, "failures": [], "structure_relaxed_by_dft": {"cubic_cell_side_angstrom": 14.166, "positions_angstrom": {"S": [[12.501, 5.823, 0.21], [9.625, 7.525, 9.738], [8.029, 13.641, 7.707], [10.728, 11.254, 7.298], [11.658, 8.808, 0.993], [12.662, 0.989, 2.98], [4.15, 0.244, 5.076], [11.336, 2.447, 8.7], [2.386, 2.851, 10.816], [0.76, 13.183, 5.08], [1.076, 10.807, 1.725], [11.109, 12.267, 2.612], [7.149, 5.898, 11.973], [4.257, 10.163, 9.499], [13.898, 14.156, 8.425], [10.019, 3.479, 2.811], [13.153, 3.0, 12.472], [7.928, 12.484, 3.792], [12.753, 8.739, 8.174], [6.677, 1.576, 2.918], [5.089, 0.785, 9.098], [1.409, 4.158, 1.208], [0.188, 4.532, 2.821], [1.936, 13.254, 11.355], [8.65, 9.425, 12.634], [10.396, 13.381, 10.282], [12.961, 9.671, 4.657], [4.038, 12.256, 0.447], [7.68, 13.117, 0.193], [11.447, 11.646, 13.254], [12.216, 8.286, 11.663], [13.738, 11.109, 10.23], [5.5, 3.413, 6.386], [4.151, 8.869, 1.617], [4.51, 5.404, 0.267], [8.121, 2.9, 0.094], [1.949, 0.306, 1.829], [2.336, 1.899, 7.343], [7.759, 10.81, 9.408], [9.771, 0.464, 4.931], [3.891, 7.072, 11.127], [2.291, 6.341, 6.307], [11.653, 6.286, 3.953], [8.122, 6.467, 4.957], [6.026, 11.943, 3.282], [5.1, 6.004, 3.643], [4.946, 8.869, 5.613], [8.248, 2.266, 10.218], [13.808, 3.497, 6.467], [7.271, 9.772, 7.715], [7.965, 6.732, 1.149], [1.353, 7.612, 0.004], [13.159, 5.558, 9.462], [9.384, 9.33, 3.459], [9.75, 3.897, 13.53], [10.973, 0.627, 14.021], [10.66, 5.541, 7.05], [3.188, 6.482, 8.156], [8.528, 3.281, 6.244], [4.67, 0.759, 12.815], [5.445, 2.587, 12.379], [1.963, 9.901, 7.024]], "Sb": [[11.436, 9.972, 9.87], [13.428, 6.871, 2.329], [2.804, 12.355, 2.664], [6.278, 11.273, 0.917], [2.561, 9.858, 14.152], [4.714, 3.026, 10.07], [10.55, 13.674, 7.775], [6.144, 7.188, 10.097], [2.445, 8.425, 9.513], [6.037, 7.214, 13.808], [8.663, 0.142, 2.177], [10.722, 5.158, 9.455], [2.543, 8.554, 5.14], [11.792, 2.902, 0.484], [13.696, 13.461, 10.831], [12.616, 13.395, 1.036], [10.633, 2.789, 5.108], [7.247, 0.043, 10.037], [6.514, 9.789, 11.305], [2.226, 1.175, 12.617], [9.755, 7.32, 12.192], [7.431, 1.168, 5.63], [13.123, 5.823, 6.95], [3.502, 2.63, 5.262], [13.859, 2.55, 8.755], [10.903, 8.371, 5.127], [13.227, 10.775, 6.846], [5.033, 10.742, 7.208], [10.516, 1.613, 10.93], [7.622, 3.847, 2.381], [9.988, 10.63, 1.161], [0.274, 4.979, 13.155], [0.733, 1.142, 3.806], [5.85, 5.955, 5.926], [7.109, 7.864, 3.218], [13.068, 9.835, 13.406], [2.919, 6.614, 1.711], [2.504, 13.676, 6.826]]}}, "notes_on_the_results": {"why_null": "Values of youngs_modulus_gpa, bulk_modulus_gpa and shear_modulus_gpa that aren't known to be sound are left out."}, "run_times": ["melt and quench on a learned NEP in LAMMPS, and an anneal on PET-MAD-S 1.6, of which only 4 hot melts are used here, 6 runs (100 atoms): 754 to 1,293 s each on 4 vCPUs (AMD EPYC, Intel Xeon).", "r²SCAN+rVV10 dynamics in the DFT code, for one of a quench's four stages, 16 runs (100 atoms): 194 to 413 s each on one H200.", "r²SCAN+rVV10 relaxation, 4 runs (100 atoms): 62 to 109 s each on 8 vCPUs (AMD EPYC).", "r²SCAN+rVV10 elastic constants in the DFT code, with the ions' moves proposed by the learned potential PET-MAD-S 1.6, 4 runs (100 atoms): 120 to 352 s each on 16 vCPUs (AMD EPYC, Intel Xeon).", "r²SCAN optical spectrum and HSE06 levels in the DFT code, 4 runs (100 atoms): 75 to 288 s each on 16 vCPUs (AMD EPYC, Intel Xeon).", "r²SCAN response to a field in the DFT code, 4 runs (100 atoms): 200 to 655 s each on 16 vCPUs (AMD EPYC, Intel Xeon).", "r²SCAN+rVV10 force constants in the DFT code, along moves proposed by the learned potential PET-MAD-S 1.6, 4 runs (100 atoms): 98 to 338 s each on 16 vCPUs (AMD EPYC, Intel Xeon)."]}